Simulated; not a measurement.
{"series": "A molecule breaks one of a surface atom's bonds (the etchant: HF; the surface: amorphous SiO₂ with 4.1 OH per nm²; the site: 2; the bond: to *O (a back bond); the atom's end groups: F₃; the atom's bonds to the solid: 1; the earlier steps: 1 × HF)", "what_changes": "the proton's relay", "about": "These values are gathered from the members' own records, and the series may have further members that aren't given here. A pair of members is compared in the methods that have both. The methods disagree on it if two put it in opposite orders, each by more than any stated margin, and it's otherwise too close to tell if one is within that margin. Signs are counted likewise. A percentage is null where the mean size is within the margin. Agreement between methods doesn't show that they're right.", "quantities": [{"quantity": "the barrier from the lowest earlier minimum on the surface to the saddle, in eV"}, {"quantity": "the largest rise on the whole way from the reactants to the products, any desorption included, in eV"}, {"quantity": "the saddle's energy from the gas, in eV"}, {"quantity": "the adsorption energy, in eV", "methods_and_checks": ["Plane-wave PAW DFT on slabs in the DFT code, with no zero-point terms. A learned potential proposed the structures, r²SCAN+rVV10 converged them, and any other method is a single point on those. Where 17 saddles from the same search were set against experiments, mostly for small molecules on silicon and metals, r²SCAN+rVV10's energy from the gas was off by 0.38 eV on average (70% of their mean size), and too low in 16. Against seven measured activation energies of eliminations from silanes, halodisilanes and germanes in the gas, r²SCAN+rVV10 with zero-point terms was off by 0.18 eV on average (8%), and missed our mark on the changes between like reactions (0.28 eV off, or about 100% of their mean size). On those molecules ωB97M-V (7%) and CCSD(T) (5%) met our marks. The highest step of one atom's removal didn't predict the measured activation energies of eight whole etches of Si and SiO₂, and missed our mark. Three of those, all by halogens or their atoms, had a stage for which no path to a stable product was found, and the other five were off by 0.8 eV on average (about 80%). RPBE has no dispersion term, so can put a state that dispersion binds, as it does a large adsorbed molecule, far too high. The methods' agreement is therefore also counted without it. A value “on a cluster” is a hybrid's on the slab, corrected to the named method on a cluster that is cut from it, and so isn't independent of that hybrid's."], "agreement": {"margin": 0.03, "all methods but CCSD(T) on a cluster and RPBE": {"on_each_pair's_order": {"agree": 8, "disagree": 0, "too_close_to_tell": 2}}, "all methods": {"on_each_pair's_order": {"agree": 8, "disagree": 0, "too_close_to_tell": 2}}, "HSE06-D3(BJ) against r²SCAN+rVV10": {"on_each_pair's_order": {"agree": 9, "disagree": 0, "too_close_to_tell": 1}, "mean_difference": 0.08, "mean_absolute_difference_as_percent_of_the_mean_size": 6.7}, "rev-vdW-DF2 against r²SCAN+rVV10": {"on_each_pair's_order": {"agree": 8, "disagree": 0, "too_close_to_tell": 2}, "mean_difference": 0.086, "mean_absolute_difference_as_percent_of_the_mean_size": 7.2}, "ωB97M-V against r²SCAN+rVV10": {"on_each_pair's_order": {"agree": 9, "disagree": 0, "too_close_to_tell": 1}, "mean_difference": 0.156, "mean_absolute_difference_as_percent_of_the_mean_size": 13.0}, "CCSD(T) on a cluster against r²SCAN+rVV10": {"on_each_pair's_order": {"agree": 9, "disagree": 0, "too_close_to_tell": 1}, "mean_difference": 0.202, "mean_absolute_difference_as_percent_of_the_mean_size": 16.9}, "RPBE against r²SCAN+rVV10": {"on_each_pair's_order": {"agree": 8, "disagree": 0, "too_close_to_tell": 2}, "mean_difference": 0.518, "mean_absolute_difference_as_percent_of_the_mean_size": 43.3}}}, {"quantity": "the reaction energy, in eV", "methods_and_checks": ["Plane-wave PAW DFT on slabs in the DFT code, with no zero-point terms. A learned potential proposed the structures, r²SCAN+rVV10 converged them, and any other method is a single point on those. Where 17 saddles from the same search were set against experiments, mostly for small molecules on silicon and metals, r²SCAN+rVV10's energy from the gas was off by 0.38 eV on average (70% of their mean size), and too low in 16. Against seven measured activation energies of eliminations from silanes, halodisilanes and germanes in the gas, r²SCAN+rVV10 with zero-point terms was off by 0.18 eV on average (8%), and missed our mark on the changes between like reactions (0.28 eV off, or about 100% of their mean size). On those molecules ωB97M-V (7%) and CCSD(T) (5%) met our marks. The highest step of one atom's removal didn't predict the measured activation energies of eight whole etches of Si and SiO₂, and missed our mark. Three of those, all by halogens or their atoms, had a stage for which no path to a stable product was found, and the other five were off by 0.8 eV on average (about 80%). RPBE has no dispersion term, so can put a state that dispersion binds, as it does a large adsorbed molecule, far too high. The methods' agreement is therefore also counted without it. A value “on a cluster” is a hybrid's on the slab, corrected to the named method on a cluster that is cut from it, and so isn't independent of that hybrid's. A relay comes back unchanged, so it can't change this energy. Any differences here only show which forms of the surface and the product each case's search found."], "agreement": {"margin": 0.03, "all methods but CCSD(T) on a cluster and RPBE": {"on_each_pair's_order": {"agree": 3, "disagree": 0, "too_close_to_tell": 7}}, "all methods": {"on_each_pair's_order": {"agree": 3, "disagree": 0, "too_close_to_tell": 7}}, "HSE06-D3(BJ) against r²SCAN+rVV10": {"on_each_pair's_order": {"agree": 4, "disagree": 0, "too_close_to_tell": 6}, "mean_difference": 0.04, "mean_absolute_difference_as_percent_of_the_mean_size": 26.3}, "rev-vdW-DF2 against r²SCAN+rVV10": {"on_each_pair's_order": {"agree": 3, "disagree": 0, "too_close_to_tell": 7}, "mean_difference": -0.068, "mean_absolute_difference_as_percent_of_the_mean_size": 44.7}, "ωB97M-V against r²SCAN+rVV10": {"on_each_pair's_order": {"agree": 4, "disagree": 0, "too_close_to_tell": 6}, "mean_difference": 0.04, "mean_absolute_difference_as_percent_of_the_mean_size": 26.3}, "CCSD(T) on a cluster against r²SCAN+rVV10": {"on_each_pair's_order": {"agree": 4, "disagree": 0, "too_close_to_tell": 6}, "mean_difference": 0.04, "mean_absolute_difference_as_percent_of_the_mean_size": 26.3}, "RPBE against r²SCAN+rVV10": {"on_each_pair's_order": {"agree": 4, "disagree": 0, "too_close_to_tell": 6}, "mean_difference": -0.38, "mean_absolute_difference_as_percent_of_the_mean_size": 250.0}}}]}